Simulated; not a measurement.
{"formula": "Mg3Ni2Ge2", "space_group": "Pbcm", "property": "electric field gradients and quadrupole couplings", "method": {"name": "r²SCAN", "program": "our DFT code", "known_error": "In our tests on 74 crystals, 83 quadrupole couplings of various elements lay typically 10% from the measured ones, and within 25% four times in five, though small ones can be far off."}, "notes": ["The gradients are for atoms at rest. Vzz is the tensor's principal value of largest size. A coupling is the size of eQVzz/h, for the isotope's tabulated quadrupole moment Q (Stone, IAEA, INDC(NDS)-0833, 2021). A site's number counts its element's sites in the structure's order.", "The gradient at Ni is less sure than the known error says. In our repeats of gradients over 0.3 × 10²¹ V/m² that passed our other checks, our DFT code's and VASP's sizes differed by over a quarter at 17 of 48 sites of Ni and 12 of 44 of Ir, against 4% of all others."], "caution": "Some of these results are doubtful; see the notes after them.", "structure": {"cell": {"a": 5.149, "b": 7.197, "c": 12.175}, "sites": [["Mg", "4d", 0.1311, 0.2403, 0.25], ["Mg", "8e", 0.3632, 0.6104, 0.6005], ["Ni", "8e", 0.1341, 0.5337, 0.0883], ["Ge", "4c", 0.1421, 0.25, 0], ["Ge", "4d", 0.3615, 0.5904, 0.25]], "relaxed_in": "r²SCAN", "starting_structure": "a calculated one from the Alexandria database"}, "values": {"sites": {"Mg1": {"Vzz_1e21_V_per_m2": -0.8, "asymmetry": 0.87, "Vzz_axis": "towards a neighbouring Ge", "isotope": "25Mg", "quadrupole_coupling_size_MHz": 3.83, "highest_NQR_line_MHz": 1.04}, "Mg2": {"Vzz_1e21_V_per_m2": -1.01, "asymmetry": 0.77, "Vzz_axis": "at 41° to its shortest bond (to Ni)", "isotope": "25Mg", "quadrupole_coupling_size_MHz": 4.85, "highest_NQR_line_MHz": 1.33}, "Ni": {"Vzz_1e21_V_per_m2": 1.72, "asymmetry": 0.76, "isotope": "61Ni", "quadrupole_coupling_size_MHz": 6.72, "highest_NQR_line_MHz": 3.67}, "Ge1": {"Vzz_1e21_V_per_m2": -11.4, "asymmetry": 0.14, "isotope": "73Ge", "quadrupole_coupling_size_MHz": 54.1, "highest_NQR_line_MHz": 9.0}, "Ge2": {"Vzz_1e21_V_per_m2": 7.1, "asymmetry": 0.65, "isotope": "73Ge", "quadrupole_coupling_size_MHz": 33.6, "highest_NQR_line_MHz": 5.41}}}, "ground_state": {"method": "r²SCAN", "program": "our DFT code", "energy_above_hull_meV_per_atom": 8, "magnetic_order": "none"}, "notes_on_the_results": {"notes": ["At Ni, Ge1 and Ge2, a coarser mesh of k-points may change the gradient by up to a quarter, or by 0.04 × 10²¹ V/m² where it is small.", "Where the asymmetry is near 1, Vzz's sign and axis say little."]}, "run_times": {"this_property": ["Our DFT code, r²SCAN single point with electric field gradients, 2 runs (28 atoms): 28 s (120 k-points) and 51 s (210 k-points) on 16 vCPUs (Intel Xeon)."]}}